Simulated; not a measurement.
{"material": "amorphous SiO₂/largely crystalline HfO₂ with an oxide layer of Pa, at 3.6×10¹⁴ cations/cm²", "family": "thinner and thicker dipole layers between amorphous silica and largely crystalline hafnia", "design": {"dopant": "Pa", "codopant": null, "share": 50, "cations": 4}, "added_cations_1e14_per_cm2": {"Pa": 3.63}, "method": "Learned potentials made this structure. NEP89 quenched the two films, and PET-MAD relaxed them, and then, with every mass set to 25 u, melted the middle of the stack at 5000 K, held it at 3200 K for 4.5 ps, cooled it to 1400 K in 9 ps and then to 100 K, and relaxed it. r²SCAN at 500 eV (PAW, Γ point, dipole correction) then relaxed it for up to 12 steps, towards 0.12 eV/Å. Atoms tagged 0 stayed where the potentials put them, and those tagged 2 moved as one body. The undoped stacks' and crystalline oxides' values were calculated beforehand in the DFT code, with the same PAW files. A threshold shift is the vacuum step of a blank, which is the same stack with a layer of HfO₂, less this stack's. The blank's layer has as many cations as this one. What HSE06 adds to the blank is taken from a blank with eight. No cell was tested for whether bonds still join the silica to the hafnia.", "check_against_measurements": "At this dose the method failed its check. With La, Al and Y, mean shifts from the blank were 0.165 V off, where predicting no shift gives 0.166, though the three came out in the measured order. From the stack with no layer, which wasn't the check's zero, they were 0.05 V off. The measured values were interpolated or scaled from other doses, and the other elements and quantities are unchecked at this one. No measured shift was compared for Pa.", "limits": "There is no silicon channel, gate metal or fixed charge, and the layer was put at the interface by hand. The potentials have no explicit long-range electrostatics. PET-MAD's energies favour large dipoles more than r²SCAN's do, so it probably exaggerates differences between layers. The slab's free faces can set its gap. The melt's height is fixed by an assumed volume for each oxide, which the added thickness mostly repeats.", "note": "This is one small glass. Its step scatters from glass to glass by 0.6 to 1.2 V, depending on the layer, so only the mean of many is a prediction. A state's shares are as the DFT code divides it among the atoms, and another division would give other shares.", "zero_of_the_shifts": "The blank only adds HfO₂ to HfO₂, which should shift nothing, yet its vacuum step lies 0.21 ± 0.05 V from that of the stack with no layer, for an unknown cause. So the zero of these shifts is unsure by about that much, and those from the blank were mostly more negative than the measured ones.", "threshold_shift_of_all_cells_V": {"mean": -0.233, "standard_error": 0.067, "cells": 126, "mean_from_the_stack_with_no_layer": -0.027}, "r2SCAN": {"vacuum_step_hafnia_less_silica_eV": -0.524, "slab_gap_eV": 2.009, "highest_filled_state_shares": {"O": 0.96, "Si": 0.0, "Hf": 0.04, "Pa": 0.0}, "lowest_empty_state_shares": {"O": 0.1, "Si": 0.0, "Hf": 0.0, "Pa": 0.9}, "threshold_shift_V": -1.007, "largest_force_left_eV_per_angstrom": 0.058, "dopants": {"Pa": {"effective_coordination_number": 5.26, "oxygen_bond_angstrom": 2.174, "share_of_its_oxygens_on_Si": 0.37, "share_of_its_oxygens_on_Hf": 0.68}}, "Si_O_Si_bridges": 43, "oxygens_on_one_Si": 10, "O_O_bonds": 0}, "structure_from_the_learned_potentials": {"cell_angstrom": [10.5, 10.5, 28.0], "elements": "O O O O O O Si O Si Si Si O O O O O Si Si Si O O O O O O Si Si Si O O O Si O O O O Si O O O O Si O O O O Si Si O O Si Si O O Si O O O O O Si Si Si Si O O O Si O O O Si O O Hf O O Hf Hf Hf O O O Hf O O O O Hf O O O Hf O O Hf O O O O Hf O Hf O O Hf O O O O O O Hf Hf Hf O Hf Hf O O O Hf Hf O Hf O O O Hf O Hf O O O O O O O O Hf Hf O O Hf Pa Pa O O Pa O O O O Pa O O O O", "tags": "01000110010010111010110110011101111010000110111101110000110000011010101022221112112112212212212122211122122221112211111112221112121121212122221111111111111111", "positions_angstrom": [[2.609, 7.785, 8.069], [4.945, 0.606, 10.216], [5.663, 5.964, 8.286], [4.306, 8.141, 6.121], [8.296, 1.01, 5.958], [7.43, 10.365, 12.167], [10.232, 2.169, 13.474], [8.242, 5.737, 7.281], [5.286, 4.387, 8.22], [9.478, 4.501, 11.473], [10.488, 8.053, 6.235], [6.395, 3.799, 7.21], [3.916, 2.454, 11.646], [2.153, 3.563, 5.501], [5.242, 3.675, 9.627], [1.196, 9.751, 9.288], [1.633, 10.28, 12.881], [8.825, 5.439, 5.795], [1.271, 8.176, 8.889], [3.838, 4.085, 7.558], [4.941, 0.314, 12.853], [3.384, 4.559, 13.957], [0.274, 1.742, 5.791], [5.024, 4.868, 11.94], [9.125, 5.987, 14.404], [6.728, 1.001, 6.288], [0.624, 3.317, 6.035], [3.922, 5.635, 12.84], [7.714, 6.874, 9.543], [9.58, 0.208, 10.55], [6.477, 1.127, 7.916], [5.91, 0.087, 9.045], [0.948, 1.28, 12.919], [7.214, 9.825, 9.666], [2.69, 10.485, 11.63], [6.797, 8.0, 7.305], [0.601, 3.52, 9.201], [1.538, 8.068, 5.717], [9.853, 0.628, 7.985], [2.889, 5.972, 6.046], [6.051, 10.086, 5.864], [1.501, 5.806, 10.883], [0.882, 1.953, 9.586], [4.785, 4.361, 5.141], [6.508, 2.641, 11.568], [1.696, 4.55, 9.852], [4.076, 0.818, 11.559], [0.158, 0.502, 9.371], [9.567, 6.902, 5.497], [8.226, 5.517, 11.633], [8.277, 9.812, 10.911], [7.752, 6.995, 11.128], [9.976, 4.324, 5.465], [4.895, 9.647, 8.185], [7.15, 6.618, 8.098], [6.222, 2.207, 5.304], [8.081, 8.537, 14.159], [1.15, 7.2, 10.156], [7.487, 4.775, 5.032], [0.604, 3.731, 7.589], [3.409, 4.463, 6.024], [5.507, 8.925, 6.867], [6.265, 3.812, 5.59], [5.151, 3.442, 11.199], [2.769, 6.067, 11.801], [0.049, 7.833, 7.887], [9.695, 3.976, 9.935], [2.859, 7.511, 6.485], [6.836, 4.016, 13.873], [9.984, 9.557, 5.886], [6.411, 7.498, 11.884], [9.77, 0.587, 6.378], [8.887, 3.654, 20.954], [1.894, 8.906, 20.961], [7.138, 10.319, 21.44], [3.638, 1.26, 22.968], [10.034, 0.846, 16.655], [1.83, 9.194, 18.749], [0.405, 2.679, 16.691], [5.389, 2.406, 22.542], [1.747, 7.336, 18.082], [5.494, 7.605, 18.172], [3.643, 8.951, 22.919], [3.593, 0.379, 15.769], [7.2, 10.238, 19.383], [1.891, 6.184, 21.152], [7.14, 6.51, 22.964], [3.876, 5.9, 16.54], [7.139, 5.069, 21.438], [1.89, 3.656, 20.957], [0.129, 10.117, 19.212], [5.392, 3.652, 20.955], [3.639, 10.318, 21.443], [7.581, 2.526, 15.669], [8.889, 8.903, 20.958], [8.984, 0.687, 18.553], [0.141, 6.51, 22.966], [5.388, 0.932, 21.154], [7.14, 1.261, 22.964], [9.387, 4.173, 16.891], [10.081, 7.676, 14.017], [0.262, 5.428, 11.874], [8.888, 2.407, 22.539], [3.641, 3.701, 22.913], [10.151, 8.794, 15.59], [1.892, 7.655, 22.544], [1.89, 0.933, 21.153], [0.139, 1.261, 22.966], [3.641, 6.508, 22.964], [5.002, 0.31, 17.32], [4.866, 2.018, 15.243], [5.107, 3.466, 17.459], [0.14, 10.32, 21.442], [3.64, 5.069, 21.438], [8.783, 10.23, 15.415], [7.712, 0.037, 17.063], [6.355, 1.806, 17.031], [5.569, 5.622, 18.146], [7.183, 5.077, 19.235], [4.686, 8.965, 15.32], [2.502, 9.555, 16.872], [5.39, 7.656, 22.54], [1.89, 2.406, 22.542], [0.139, 8.952, 22.917], [5.481, 9.415, 18.808], [8.781, 8.276, 11.312], [7.631, 2.317, 18.507], [8.89, 0.93, 21.151], [1.891, 5.486, 18.671], [5.388, 8.904, 20.955], [8.052, 4.683, 15.377], [3.589, 9.94, 19.346], [5.39, 6.181, 21.149], [9.425, 3.164, 12.419], [7.137, 8.952, 22.914], [1.789, 4.22, 17.149], [7.14, 3.703, 22.916], [6.747, 0.13, 14.731], [0.137, 3.703, 22.913], [0.139, 5.071, 21.439], [8.89, 7.656, 22.543], [8.89, 6.182, 21.152], [10.205, 2.383, 18.654], [8.876, 3.972, 18.847], [3.016, 7.7, 15.426], [6.837, 2.004, 13.545], [6.69, 5.494, 16.479], [2.541, 10.029, 14.229], [6.14, 8.96, 13.457], [0.123, 3.066, 14.737], [0.048, 5.1, 19.33], [1.421, 6.874, 14.651], [2.357, 1.919, 16.187], [3.692, 3.822, 15.9], [4.334, 6.986, 13.658], [0.597, 9.06, 12.812], [3.758, 5.261, 19.257], [9.072, 1.103, 13.901]]}, "structure_after_r2SCAN": {"cell_angstrom": [10.5, 10.5, 28.0], "elements": "O O O O O O Si O Si Si Si O O O O O Si Si Si O O O O O O Si Si Si O O O Si O O O O Si O O O O Si O O O O Si Si O O Si Si O O Si O O O O O Si Si Si Si O O O Si O O O Si O O Hf O O Hf Hf Hf O O O Hf O O O O Hf O O O Hf O O Hf O O O O Hf O Hf O O Hf O O O O O O Hf Hf Hf O Hf Hf O O O Hf Hf O Hf O O O Hf O Hf O O O O O O O O Hf Hf O O Hf Pa Pa O O Pa O O O O Pa O O O O", "tags": "01000110010010111010110110011101111010000110111101110000110000011010101022221112112112212212212122211122122221112211111112221112121121212122221111111111111111", "positions_angstrom": [[2.609, 7.785, 8.069], [5.038, 0.651, 10.254], [5.663, 5.964, 8.286], [4.306, 8.141, 6.121], [8.296, 1.01, 5.958], [7.649, 10.403, 12.178], [10.498, 2.342, 13.591], [8.242, 5.737, 7.281], [5.286, 4.387, 8.22], [9.76, 4.58, 11.524], [10.488, 8.053, 6.235], [6.395, 3.799, 7.21], [4.127, 2.551, 11.751], [2.153, 3.563, 5.501], [5.309, 3.742, 9.675], [1.215, 9.757, 9.29], [1.909, 10.448, 13.079], [8.825, 5.439, 5.795], [1.277, 8.177, 8.896], [3.838, 4.085, 7.558], [5.234, 0.446, 12.938], [3.653, 4.813, 14.085], [0.274, 1.742, 5.791], [5.258, 4.98, 12.039], [9.539, 6.158, 14.52], [6.728, 1.001, 6.288], [0.624, 3.317, 6.035], [4.148, 5.824, 12.883], [7.69, 6.837, 9.565], [9.653, 0.384, 10.528], [6.477, 1.127, 7.916], [5.931, 0.089, 9.047], [1.257, 1.464, 13.112], [7.268, 9.877, 9.661], [2.92, 10.588, 11.79], [6.797, 8.0, 7.305], [0.759, 3.557, 9.195], [1.538, 8.068, 5.717], [9.853, 0.628, 7.985], [2.889, 5.972, 6.046], [6.051, 10.086, 5.864], [1.75, 5.826, 10.864], [1.037, 1.972, 9.515], [4.785, 4.361, 5.141], [6.693, 2.773, 11.676], [1.901, 4.586, 9.79], [4.306, 0.92, 11.67], [0.235, 0.558, 9.334], [9.567, 6.902, 5.497], [8.582, 5.676, 11.66], [8.405, 9.906, 10.841], [8.002, 7.09, 11.106], [9.976, 4.324, 5.465], [4.895, 9.647, 8.185], [7.15, 6.618, 8.098], [6.222, 2.207, 5.304], [8.445, 8.745, 14.234], [1.243, 7.195, 10.17], [7.487, 4.775, 5.032], [0.604, 3.731, 7.589], [3.409, 4.463, 6.024], [5.507, 8.925, 6.867], [6.265, 3.812, 5.59], [5.338, 3.558, 11.264], [3.045, 6.155, 11.742], [0.049, 7.833, 7.887], [9.901, 4.019, 9.996], [2.859, 7.511, 6.485], [7.243, 4.195, 13.966], [9.984, 9.557, 5.886], [6.764, 7.612, 12.018], [9.77, 0.587, 6.378], [9.389, 3.954, 21.082], [2.396, 9.205, 21.089], [7.639, 10.619, 21.568], [4.139, 1.559, 23.096], [10.384, 1.098, 16.732], [2.331, 9.421, 18.9], [0.812, 2.895, 16.797], [5.891, 2.706, 22.67], [2.331, 7.551, 18.211], [5.967, 7.857, 18.286], [4.145, 9.25, 23.047], [4.046, 0.588, 15.846], [7.669, 10.53, 19.512], [2.392, 6.483, 21.28], [7.642, 6.81, 23.092], [4.373, 6.081, 16.615], [7.641, 5.369, 21.566], [2.392, 3.956, 21.085], [0.642, 10.391, 19.311], [5.894, 3.952, 21.083], [4.14, 10.618, 21.571], [7.97, 2.702, 15.773], [9.391, 9.203, 21.086], [9.45, 0.91, 18.668], [0.642, 6.81, 23.094], [5.89, 1.232, 21.282], [7.641, 1.56, 23.092], [9.832, 4.392, 17.022], [10.424, 7.899, 14.303], [0.618, 5.366, 11.93], [9.39, 2.707, 22.667], [4.142, 4.001, 23.041], [10.372, 8.978, 15.892], [2.393, 7.954, 22.672], [2.392, 1.233, 21.281], [0.64, 1.561, 23.094], [4.143, 6.808, 23.092], [5.427, 0.58, 17.429], [5.276, 2.269, 15.285], [5.539, 3.736, 17.525], [0.641, 10.62, 21.57], [4.142, 5.369, 21.566], [9.082, 10.454, 15.546], [8.072, 0.267, 17.202], [6.79, 2.076, 17.215], [6.054, 5.864, 18.259], [7.669, 5.347, 19.346], [5.068, 9.159, 15.41], [2.986, 9.782, 17.003], [5.892, 7.955, 22.668], [2.391, 2.706, 22.67], [0.64, 9.251, 23.045], [5.966, 9.668, 18.935], [9.006, 8.39, 11.08], [8.107, 2.573, 18.626], [9.391, 1.23, 21.279], [2.382, 5.692, 18.819], [5.89, 9.204, 21.083], [8.505, 4.837, 15.493], [4.081, 10.194, 19.467], [5.892, 6.481, 21.277], [9.66, 3.278, 12.511], [7.639, 9.252, 23.042], [2.249, 4.43, 17.275], [7.641, 4.003, 23.044], [7.071, 0.302, 14.789], [0.638, 4.002, 23.041], [0.641, 5.37, 21.567], [9.392, 7.955, 22.671], [9.392, 6.482, 21.28], [10.672, 2.612, 18.754], [9.357, 4.231, 18.992], [3.451, 7.893, 15.632], [7.133, 2.218, 13.675], [7.193, 5.712, 16.59], [2.857, 10.192, 14.4], [6.503, 9.116, 13.527], [0.346, 3.268, 14.853], [0.529, 5.366, 19.451], [1.791, 7.171, 14.905], [2.788, 2.152, 16.23], [4.074, 4.033, 16.0], [4.545, 7.209, 13.674], [0.819, 9.269, 13.033], [4.262, 5.517, 19.377], [9.327, 1.278, 13.975]]}, "run_times": ["melt and quench of 2 cells with the learned potential PET-MAD, 64 runs (158 atoms): 2,570 to 5,644 s each on 4 vCPUs (AMD EPYC, Intel Xeon).", "r²SCAN relaxation, 128 runs (158 atoms): 248 to 4,506 s each on 16 vCPUs (AMD EPYC, Intel Xeon).", "HSE06 single point, 4 runs (158 atoms): 393 to 903 s each on 16 vCPUs (AMD EPYC, Intel Xeon)."]}